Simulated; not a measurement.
{"material": "amorphous Zn₀.₈La₀.₂O₁.₁ on monolayer MoSe₂", "family": "amorphous insulators on monolayer channels", "design": {"channel": "MoSe2", "host": "Zn", "guest": "La", "share": 0.2, "nitrogen": 0}, "what": "one periodic stack of amorphous Zn₀.₈La₀.₂O₁.₁ and monolayer MoSe₂, with two interfaces", "formula": "La14Mo12Zn56H8O81Se24", "method": "A stack is periodic, with one perfect trigonal prismatic sheet of 12 formula units between the two faces of a film of the insulator. The film was melted and quenched alone by the learned potential PET-MAD, with every mass set to 25 u, and four hydrogens on each face, which extra anions balance (two H₂O in an oxide). Restraints kept it within 21 Å, the anions apart, and each hydrogen on an anion near its face. That potential, with D3's dispersion, laid the sheet on the film and set the stack's height. Then r²SCAN+rVV10 relaxed its atoms for up to about eight steps at Γ, and r²SCAN at one other k-point lined up the sheet and the film's middle by the potentials at their atoms. The insulator's edges are medians over 6 cells of the glass alone, which PET-MAD quenched and r²SCAN relaxed. They are from PBE0 with 1/ε∞ of exact exchange, in one snapshot of PET-MAD's zero-point and 300 K vibrations. The sheet is cut from the 2H crystal, as r²SCAN+rVV10 relaxes that. Its edges are the free sheet's in HSE06, each moved as spin–orbit coupling moves r²SCAN's. The code is our DFT code, but for the crystal, the spin–orbit shifts and the glass's ε∞, which are VASP's.", "check_against_measurements": {"summary": "This method failed its check, against 20 barriers for holes by photoemission on MoS₂ and WS₂ of one or more layers. A change of insulator was 1.31 eV off (root mean square), where 0.5 was allowed and predicting no change gives 1.28. The values were 1.0 eV off, and the worst, one each of TiO₂ and ZnO, 2.5 eV. Three changes of channel on silica were 0.95 eV off, against 0.57. Six conduction edges by internal photoemission were from 0.4 eV too low to 1.4 eV too high. These figures are from before hydrogen was tethered to the anions in the melt. The channel's gap, which the barrier for electrons subtracts, is unchecked, as are the density, the permittivity and the bonds.", "properties": {}}, "caveats": ["The barriers rest on the dipoles of the film's faces, which the potential and the assumed amount of hydrogen set, and the standard errors leave that out. The potential feels no long-range field, and nothing keeps a film unpolarised. So a stack's barriers are for the film's middle, between faces whose own can differ by 2 eV. An insulator that is grown on a sheet may meet it quite differently, and its screening of the sheet's gap isn't included.", "A stack has a gap if r²SCAN gives it over 0.3 eV at its one k-point. The others are averaged in, and the mean is unsound if they are the majority.", "By our own rule, a cell is partly crystallised if its cations' strongest Bragg peak is over half a perfect crystal's. Glassy ones have 0.15 to 0.4 of it, and some lie between.", "The hybrid's gaps of these glasses can miss those of real films by about 2 eV either way. Silica's is 9.9 eV against a measured 8.9 (Afanas'ev and Stesmans, 2000).", "The quick quench leaves defects in some films, such as molecules of water, or silicon with under four anions."], "this_stack": {"electron_barrier_ev": 0.725, "hole_barrier_ev": 1.114, "r2scan_gap_at_one_k_point_ev": 1.665}, "mean_of_all_stacks": {"electron_barrier_ev": 1.01, "hole_barrier_ev": 0.829, "percent_with_a_gap": 100.0}, "partly_crystallised": false, "strongest_bragg_peak_of_the_cations": 0.201, "closest_pair_across_without_hydrogen": {"atoms": "Se–O", "angstrom": 2.83}, "hydrogens_on_no_anion": 0, "oxygens_with_two_or_more_hydrogens": 0, "quench_ps": 16.5, "structure_from_learned_potential": {"lattice_angstrom": [[11.46, 0.0, 0.0], [-5.73, 9.924, 0.0], [0.0, 0.0, 26.848]], "sites_fractional": [["Mo", 0.1819, 0.6914, 0.063], ["Se", 0.8484, 0.3585, 0.0007], ["Se", 0.8468, 0.3601, 0.1231], ["Mo", 0.3484, 0.0255, 0.0635], ["Se", 0.0168, 0.6927, 0.0007], ["Se", 0.0149, 0.6915, 0.1245], ["Mo", 0.1822, 0.1909, 0.0634], ["Se", 0.8479, 0.8575, 0.0018], ["Se", 0.8497, 0.859, 0.1249], ["Mo", 0.3485, 0.5247, 0.0641], ["Se", 0.0159, 0.1913, 0.0012], ["Se", 0.0156, 0.1916, 0.1236], ["Mo", 0.5155, 0.8579, 0.0642], ["Se", 0.1833, 0.525, 0.0017], ["Se", 0.1803, 0.5245, 0.125], ["Mo", 0.5154, 0.3588, 0.0637], ["Se", 0.1822, 0.0252, 0.0011], ["Se", 0.1817, 0.0242, 0.125], ["Mo", 0.6834, 0.6911, 0.0645], ["Se", 0.3477, 0.3584, 0.0027], ["Se", 0.3484, 0.3578, 0.1256], ["Mo", 0.8492, 0.0245, 0.0632], ["Se", 0.518, 0.6913, 0.0038], ["Se", 0.5155, 0.6914, 0.1259], ["Mo", 0.6811, 0.1922, 0.0627], ["Se", 0.3501, 0.8595, 0.0026], ["Se", 0.3478, 0.8581, 0.1252], ["Mo", 0.8485, 0.5264, 0.0623], ["Se", 0.5136, 0.1924, 0.0016], ["Se", 0.516, 0.1918, 0.1251], ["Mo", 0.0157, 0.8583, 0.0629], ["Se", 0.6805, 0.5255, 0.0014], ["Se", 0.6832, 0.5243, 0.1255], ["Mo", 0.0149, 0.3586, 0.0626], ["Se", 0.6819, 0.0244, 0.0022], ["Se", 0.6832, 0.0269, 0.125], ["O", 0.2474, 0.9267, 0.6114], ["O", 0.3605, 0.8819, 0.7049], ["Zn", 0.1428, 0.4857, 0.8109], ["O", 0.7737, 0.066, 0.6998], ["O", 0.4186, 0.7693, 0.6031], ["Zn", 0.2545, 0.7417, 0.8853], ["O", 0.1346, 0.4849, 0.3301], ["Zn", 0.3668, 0.8036, 0.769], ["Zn", 0.6363, 0.407, 0.4543], ["O", 0.3808, 0.1549, 0.7038], ["O", 0.0913, 0.5854, 0.8586], ["Zn", 0.4105, 0.0979, 0.6385], ["Zn", 0.472, 0.5722, 0.47], ["O", 0.5807, 0.109, 0.8862], ["Zn", 0.7776, 0.3447, 0.5571], ["O", 0.6221, 0.5637, 0.4347], ["Zn", 0.3893, 0.5851, 0.5917], ["La", 0.7446, 0.8197, 0.5543], ["Zn", 0.0463, 0.8382, 0.609], ["O", 0.2147, 0.6219, 0.7583], ["La", 0.5784, 0.8922, 0.8875], ["Zn", 0.0569, 0.8397, 0.3687], ["O", 0.7348, 0.8476, 0.3894], ["O", 0.4728, 0.6194, 0.6893], ["Zn", 0.2661, 0.5373, 0.7019], ["O", 0.5582, 0.84, 0.7598], ["La", 0.9946, 0.0906, 0.4073], ["O", 0.1598, 0.5973, 0.6621], ["O", 0.6774, 0.2009, 0.7527], ["La", 0.932, 0.8658, 0.7111], ["Zn", 0.8055, 0.8723, 0.3158], ["O", 0.436, 0.4107, 0.8892], ["Zn", 0.702, 0.0331, 0.7692], ["O", 0.3599, 0.3667, 0.3271], ["Zn", 0.7257, 0.2028, 0.6776], ["O", 0.7636, 0.2158, 0.5058], ["O", 0.684, 0.4376, 0.5285], ["Zn", 0.1733, 0.4754, 0.4003], ["Zn", 0.8439, 0.5159, 0.6617], ["O", 0.2803, 0.0951, 0.2715], ["Zn", 0.2916, 0.6764, 0.2991], ["Zn", 0.1975, 0.3929, 0.4996], ["Zn", 0.6235, 0.0572, 0.5739], ["La", 0.3453, 0.7847, 0.4179], ["O", 0.0154, 0.0402, 0.2238], ["Zn", 0.3116, 0.9753, 0.5424], ["O", 0.371, 0.387, 0.5045], ["O", 0.3528, 0.1007, 0.804], ["O", 0.7626, 0.9971, 0.2857], ["Zn", 0.8641, 0.3444, 0.7651], ["O", 0.8477, 0.9826, 0.4825], ["O", 0.8205, 0.3523, 0.6298], ["O", 0.0544, 0.2135, 0.3053], ["O", 0.9972, 0.3037, 0.7865], ["La", 0.0654, 0.4206, 0.6057], ["La", 0.4227, 0.3719, 0.6784], ["Zn", 0.3128, 0.9526, 0.3079], ["Zn", 0.9562, 0.5929, 0.4059], ["O", 0.3496, 0.5622, 0.2661], ["Zn", 0.2782, 0.982, 0.7363], ["O", 0.8836, 0.7951, 0.8754], ["Zn", 0.8561, 0.5982, 0.5355], ["O", 0.0155, 0.9864, 0.6316], ["Zn", 0.9698, 0.1251, 0.8173], ["O", 0.38, 0.7027, 0.9179], ["Zn", 0.6399, 0.6415, 0.6511], ["O", 0.4703, 0.1201, 0.3359], ["Zn", 0.2708, 0.7835, 0.6417], ["O", 0.9612, 0.7663, 0.4365], ["O", 0.8817, 0.5068, 0.739], ["La", 0.1765, 0.1756, 0.5897], ["Zn", 0.7743, 0.5872, 0.2896], ["O", 0.7452, 0.8286, 0.646], ["Zn", 0.2195, 0.3836, 0.298], ["O", 0.0595, 0.2574, 0.5453], ["Zn", 0.7838, 0.7302, 0.422], ["La", 0.5163, 0.5863, 0.3461], ["O", 0.414, 0.2528, 0.6011], ["Zn", 0.4018, 0.7842, 0.5315], ["O", 0.5894, 0.7106, 0.857], ["La", 0.6382, 0.0374, 0.3396], ["O", 0.5675, 0.985, 0.4251], ["Zn", 0.8821, 0.1373, 0.5223], ["Zn", 0.5185, 0.2207, 0.7621], ["Zn", 0.1178, 0.609, 0.5029], ["Zn", 0.1078, 0.078, 0.2894], ["O", 0.5473, 0.7617, 0.4971], ["Zn", 0.8568, 0.3879, 0.2461], ["Zn", 0.8806, 0.0573, 0.643], ["La", 0.5042, 0.6166, 0.7787], ["Zn", 0.0426, 0.6719, 0.2775], ["O", 0.4902, 0.2167, 0.4506], ["Zn", 0.9103, 0.1207, 0.2487], ["Zn", 0.732, 0.3702, 0.3535], ["Zn", 0.5116, 0.4095, 0.5575], ["O", 0.2018, 0.0506, 0.5184], ["Zn", 0.4008, 0.0264, 0.8597], ["O", 0.3654, 0.5812, 0.4147], ["O", 0.9948, 0.9498, 0.3388], ["Zn", 0.7229, 0.5291, 0.7509], ["O", 0.0698, 0.3228, 0.4442], ["O", 0.263, 0.377, 0.7342], ["O", 0.2551, 0.5692, 0.5326], ["O", 0.9608, 0.5102, 0.5438], ["O", 0.4068, 0.865, 0.8353], ["O", 0.7726, 0.0299, 0.5817], ["O", 0.2451, 0.9036, 0.3787], ["O", 0.2246, 0.8068, 0.5012], ["La", 0.5625, 0.8714, 0.6741], ["O", 0.5689, 0.0827, 0.6373], ["O", 0.9322, 0.2856, 0.2209], ["O", 0.483, 0.9911, 0.5274], ["O", 0.5675, 0.5937, 0.5815], ["Zn", 0.3559, 0.101, 0.3952], ["O", 0.975, 0.7056, 0.6621], ["O", 0.6964, 0.6953, 0.2935], ["O", 0.3074, 0.4921, 0.8306], ["O", 0.6697, 0.5044, 0.6759], ["O", 0.8491, 0.1784, 0.3871], ["O", 0.0339, 0.0677, 0.7559], ["O", 0.1118, 0.5951, 0.4305], ["La", 0.0986, 0.9203, 0.8411], ["O", 0.4409, 0.7999, 0.3404], ["Zn", 0.4479, 0.2699, 0.3129], ["O", 0.9424, 0.655, 0.3398], ["O", 0.8841, 0.5599, 0.2414], ["O", 0.7899, 0.2859, 0.3064], ["O", 0.6247, 0.432, 0.325], ["Zn", 0.5784, 0.1177, 0.4717], ["Zn", 0.9589, 0.3055, 0.3327], ["Zn", 0.0826, 0.8677, 0.4906], ["Zn", 0.8813, 0.3026, 0.4426], ["Zn", 0.3151, 0.2105, 0.4746], ["O", 0.781, 0.9962, 0.8275], ["La", 0.297, 0.2847, 0.8169], ["Zn", 0.7683, 0.8143, 0.8273], ["O", 0.2334, 0.8994, 0.894], ["O", 0.2248, 0.7871, 0.2719], ["O", 0.2141, 0.1364, 0.4143], ["O", 0.2781, 0.4122, 0.6205], ["Zn", 0.4104, 0.5663, 0.8926], ["Zn", 0.6706, 0.9037, 0.4478], ["O", 0.5334, 0.4025, 0.7693], ["O", 0.9385, 0.7823, 0.5461], ["O", 0.7547, 0.7124, 0.7664], ["Zn", 0.0781, 0.6622, 0.7247], ["O", 0.0302, 0.2364, 0.6546], ["O", 0.111, 0.1255, 0.8562], ["O", 0.7985, 0.4128, 0.4209], ["Zn", 0.0708, 0.2364, 0.7238], ["O", 0.1041, 0.8378, 0.7559], ["H", 0.2771, 0.0852, 0.2357], ["H", 0.9915, 0.3207, 0.1927], ["H", 0.3855, 0.5818, 0.2328], ["H", 0.9606, 0.9471, 0.2142], ["H", 0.8297, 0.7442, 0.9033], ["H", 0.5025, 0.4094, 0.9105], ["H", 0.6104, 0.187, 0.9068], ["H", 0.0335, 0.5335, 0.8856]]}, "structure_after_r2scan": {"lattice_angstrom": [[11.46, 0.0, 0.0], [-5.73, 9.924, 0.0], [0.0, 0.0, 26.848]], "sites_fractional": [["Mo", 0.2271, 0.7345, 0.0671], ["Se", 0.8947, 0.4027, 0.0051], ["Se", 0.8925, 0.4029, 0.1283], ["Mo", 0.3942, 0.068, 0.0668], ["Se", 0.0611, 0.7353, 0.0047], ["Se", 0.0606, 0.7351, 0.1292], ["Mo", 0.228, 0.2345, 0.0675], ["Se", 0.8941, 0.9016, 0.0053], ["Se", 0.8949, 0.9019, 0.1292], ["Mo", 0.393, 0.5689, 0.0679], ["Se", 0.0615, 0.2353, 0.0052], ["Se", 0.062, 0.2347, 0.1285], ["Mo", 0.5609, 0.902, 0.0674], ["Se", 0.2263, 0.5669, 0.0055], ["Se", 0.2261, 0.5685, 0.1299], ["Mo", 0.5613, 0.4032, 0.0677], ["Se", 0.2279, 0.0687, 0.0047], ["Se", 0.2286, 0.0676, 0.129], ["Mo", 0.728, 0.7352, 0.0679], ["Se", 0.3934, 0.4027, 0.0065], ["Se", 0.3939, 0.4019, 0.1298], ["Mo", 0.8944, 0.0684, 0.0673], ["Se", 0.5615, 0.7344, 0.0061], ["Se", 0.5608, 0.7357, 0.1297], ["Mo", 0.7271, 0.235, 0.0668], ["Se", 0.3939, 0.901, 0.0051], ["Se", 0.3938, 0.9015, 0.1292], ["Mo", 0.8939, 0.5698, 0.067], ["Se", 0.5604, 0.2366, 0.0055], ["Se", 0.561, 0.2349, 0.1291], ["Mo", 0.0617, 0.9019, 0.0669], ["Se", 0.727, 0.5695, 0.0053], ["Se", 0.7283, 0.569, 0.1298], ["Mo", 0.0604, 0.4015, 0.0675], ["Se", 0.7281, 0.0682, 0.0051], ["Se", 0.7278, 0.0692, 0.1292], ["O", 0.2358, 0.9159, 0.608], ["O", 0.3476, 0.8723, 0.7041], ["Zn", 0.1383, 0.4774, 0.8108], ["O", 0.7593, 0.0618, 0.6981], ["O", 0.4047, 0.7573, 0.603], ["Zn", 0.2538, 0.7373, 0.8871], ["O", 0.122, 0.4738, 0.3279], ["Zn", 0.3594, 0.8001, 0.7693], ["Zn", 0.6229, 0.3966, 0.4546], ["O", 0.3696, 0.1459, 0.7022], ["O", 0.0929, 0.5763, 0.8613], ["Zn", 0.3952, 0.0887, 0.6351], ["Zn", 0.4578, 0.5636, 0.4659], ["O", 0.5633, 0.101, 0.8934], ["Zn", 0.7608, 0.3356, 0.5567], ["O", 0.6006, 0.545, 0.4277], ["Zn", 0.378, 0.5756, 0.5919], ["La", 0.7372, 0.8126, 0.5537], ["Zn", 0.0357, 0.8324, 0.6057], ["O", 0.2116, 0.6152, 0.7588], ["La", 0.5775, 0.8939, 0.8881], ["Zn", 0.0429, 0.8267, 0.365], ["O", 0.7459, 0.8791, 0.3874], ["O", 0.4611, 0.6115, 0.6891], ["Zn", 0.2567, 0.5291, 0.7013], ["O", 0.5499, 0.8361, 0.7587], ["La", 0.9819, 0.085, 0.4053], ["O", 0.1473, 0.5889, 0.663], ["O", 0.668, 0.1961, 0.7522], ["La", 0.9221, 0.8545, 0.709], ["Zn", 0.8069, 0.8654, 0.3145], ["O", 0.436, 0.4091, 0.8901], ["Zn", 0.695, 0.0283, 0.7673], ["O", 0.308, 0.2865, 0.311], ["Zn", 0.7103, 0.1964, 0.6757], ["O", 0.7416, 0.2019, 0.5064], ["O", 0.6704, 0.431, 0.5276], ["Zn", 0.1567, 0.4656, 0.3995], ["Zn", 0.8335, 0.5122, 0.6606], ["O", 0.3005, 0.0528, 0.2703], ["Zn", 0.2721, 0.6493, 0.2961], ["Zn", 0.1841, 0.3883, 0.4987], ["Zn", 0.6074, 0.0499, 0.5701], ["La", 0.3222, 0.778, 0.4156], ["O", 0.0683, 0.0925, 0.2307], ["Zn", 0.2872, 0.9546, 0.5372], ["O", 0.3576, 0.3816, 0.5018], ["O", 0.3443, 0.0912, 0.8037], ["O", 0.7541, 0.9726, 0.278], ["Zn", 0.856, 0.338, 0.7634], ["O", 0.8404, 0.9791, 0.4839], ["O", 0.8078, 0.3477, 0.6287], ["O", 0.0286, 0.1996, 0.3186], ["O", 0.9896, 0.2982, 0.785], ["La", 0.0493, 0.4129, 0.6065], ["La", 0.4135, 0.3637, 0.6781], ["Zn", 0.3029, 0.9014, 0.3062], ["Zn", 0.9332, 0.5779, 0.4031], ["O", 0.3507, 0.5401, 0.2725], ["Zn", 0.2686, 0.9743, 0.7352], ["O", 0.875, 0.7926, 0.8747], ["Zn", 0.8458, 0.5889, 0.533], ["O", 0.0033, 0.9784, 0.6293], ["Zn", 0.9621, 0.1193, 0.8151], ["O", 0.384, 0.7036, 0.9212], ["Zn", 0.6277, 0.6361, 0.6508], ["O", 0.495, 0.1318, 0.3473], ["Zn", 0.2561, 0.7742, 0.6407], ["O", 0.9317, 0.7517, 0.4293], ["O", 0.8744, 0.5014, 0.7378], ["La", 0.1609, 0.1692, 0.5884], ["Zn", 0.7661, 0.5638, 0.2972], ["O", 0.7348, 0.8236, 0.6464], ["Zn", 0.1897, 0.3608, 0.2967], ["O", 0.0469, 0.2571, 0.5449], ["Zn", 0.7551, 0.7157, 0.4032], ["La", 0.4798, 0.5091, 0.3469], ["O", 0.3983, 0.246, 0.5996], ["Zn", 0.4058, 0.7723, 0.531], ["O", 0.5854, 0.7105, 0.8571], ["La", 0.6351, 0.0154, 0.3391], ["O", 0.5471, 0.963, 0.4246], ["Zn", 0.8688, 0.1308, 0.5233], ["Zn", 0.5077, 0.2117, 0.7608], ["Zn", 0.1062, 0.6061, 0.5008], ["Zn", 0.1458, 0.102, 0.2993], ["O", 0.5444, 0.7483, 0.4947], ["Zn", 0.8408, 0.3698, 0.2485], ["Zn", 0.8655, 0.0475, 0.6426], ["La", 0.4968, 0.6146, 0.7779], ["Zn", 0.0246, 0.6474, 0.2692], ["O", 0.4746, 0.2063, 0.4532], ["Zn", 0.9192, 0.1154, 0.2556], ["Zn", 0.6726, 0.3071, 0.3569], ["Zn", 0.4966, 0.403, 0.5558], ["O", 0.1807, 0.0405, 0.5167], ["Zn", 0.3908, 0.0188, 0.8608], ["O", 0.3542, 0.569, 0.4065], ["O", 0.9993, 0.9484, 0.3333], ["Zn", 0.7134, 0.5216, 0.7501], ["O", 0.0546, 0.3158, 0.4438], ["O", 0.2538, 0.367, 0.7349], ["O", 0.2504, 0.5719, 0.5276], ["O", 0.9472, 0.4977, 0.5404], ["O", 0.4022, 0.86, 0.8364], ["O", 0.7552, 0.0197, 0.5813], ["O", 0.2336, 0.8995, 0.3742], ["O", 0.1931, 0.8013, 0.4911], ["La", 0.5501, 0.8665, 0.6724], ["O", 0.556, 0.0777, 0.634], ["O", 0.9494, 0.2917, 0.2303], ["O", 0.4611, 0.9679, 0.5247], ["O", 0.5551, 0.586, 0.5815], ["Zn", 0.3464, 0.0966, 0.3923], ["O", 0.9664, 0.7002, 0.6589], ["O", 0.6986, 0.6738, 0.3242], ["O", 0.3041, 0.4875, 0.8321], ["O", 0.659, 0.4995, 0.6759], ["O", 0.8261, 0.1715, 0.3901], ["O", 0.0149, 0.0552, 0.753], ["O", 0.0931, 0.5832, 0.4276], ["La", 0.0904, 0.9113, 0.8399], ["O", 0.4073, 0.8137, 0.3316], ["Zn", 0.4413, 0.229, 0.2989], ["O", 0.9438, 0.6425, 0.3349], ["O", 0.8546, 0.5365, 0.2397], ["O", 0.767, 0.2615, 0.3055], ["O", 0.599, 0.399, 0.3168], ["Zn", 0.5579, 0.1001, 0.4691], ["Zn", 0.9367, 0.3009, 0.3363], ["Zn", 0.0542, 0.8592, 0.4843], ["Zn", 0.8645, 0.2962, 0.4448], ["Zn", 0.2999, 0.1997, 0.4745], ["O", 0.7721, 0.994, 0.8269], ["La", 0.2954, 0.2807, 0.8176], ["Zn", 0.7616, 0.813, 0.8254], ["O", 0.2228, 0.8896, 0.8949], ["O", 0.205, 0.7492, 0.2602], ["O", 0.207, 0.1338, 0.4118], ["O", 0.2634, 0.4059, 0.6209], ["Zn", 0.4117, 0.5666, 0.8927], ["Zn", 0.6654, 0.9003, 0.4488], ["O", 0.5238, 0.3939, 0.7686], ["O", 0.924, 0.7724, 0.5435], ["O", 0.7451, 0.7058, 0.7657], ["Zn", 0.0724, 0.6538, 0.7249], ["O", 0.0154, 0.2274, 0.6536], ["O", 0.104, 0.1177, 0.8531], ["O", 0.7765, 0.3984, 0.4175], ["Zn", 0.0625, 0.2284, 0.7222], ["O", 0.0954, 0.8278, 0.7553], ["H", 0.2832, 0.038, 0.235], ["H", 0.9921, 0.3161, 0.1981], ["H", 0.3819, 0.5518, 0.2385], ["H", 0.0409, 0.0085, 0.2139], ["H", 0.8143, 0.7217, 0.8965], ["H", 0.5028, 0.4065, 0.9109], ["H", 0.601, 0.1906, 0.9066], ["H", 0.0351, 0.5224, 0.8881]]}, "definitions": "The barrier for holes is the channel's valence edge less the insulator's, and that for electrons is the insulator's conduction edge less the channel's. By our own rule, the glass's valence edge passes over one filled level for every 20 anions, which in oxides usually puts it 0.2 to 0.7 eV under the highest, and with nitrogen can put it further. Its conduction edge passes over up to as many empty levels that are spread over fewer than ten atoms.", "run_times": ["r²SCAN and HSE06 on the channel in our DFT code, 2 runs (3 to 12 atoms): 10 to 58 s each on 16 vCPUs (AMD EPYC).", "melt, quench and vibrations of the glass with PET-MAD, 6 runs (126 atoms): 1,980 to 3,028 s each on 4 vCPUs (AMD EPYC).", "r²SCAN relaxation of the glass in our DFT code, 6 runs (126 atoms): 146 to 790 s each on 16 vCPUs (AMD EPYC).", "levels of the glass in our DFT code, once with HSE06 and twice with dielectric-dependent PBE0, 6 runs (126 atoms): 514 to 876 s each on 16 vCPUs (AMD EPYC).", "melt and quench of the film with PET-MAD, 16 runs (159 atoms): 1,170 to 3,720 s each on 4 vCPUs (AMD EPYC, Intel Xeon).", "relaxation of the sheet on the film with PET-MAD and D3, 16 runs (195 atoms): 300 to 738 s each on 4 vCPUs (AMD EPYC, Intel Xeon).", "r²SCAN+rVV10 relaxation of the stack in our DFT code, 16 runs (195 atoms): 84 to 333 s each on 16 vCPUs (AMD EPYC, Intel Xeon)."]}